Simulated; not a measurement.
{"formula": "Sr4HfN4", "space_group": "P-1", "property": "band gap under pressure", "method": {"name": "r²SCAN, from cells of slightly less and more volume with the shape and atoms relaxed, at 0 K", "program": "dft", "known_error": "In our tests of r²SCAN on nine mostly stiff crystals without moments, the gap's dE/d ln V was on average 1.0 eV from the measured one and its dE/dP 7 meV per GPa, though a soft crystal's error per GPa can be many times that."}, "notes": ["The slopes leave out spin–orbit coupling, which can change them.", "The remaining notes are on the crystal's structure and ground state.", "The gap in r²SCAN is typically 20 to 30% too narrow, by our tests."], "values": {"gap_slope_with_pressure_meV_per_GPa": 29.6, "gap_slope_with_log_volume_eV": -2.22, "least_direct_gap_slope_with_log_volume_eV": -3.03, "hydrostatic_bulk_modulus_GPa": 75.1}, "structure": {"cell": {"a": 6.469, "b": 6.451, "c": 9.62, "alpha": 79.55, "beta": 71.67, "gamma": 67.51}, "sites": [["Sr", "2i", 0.0176, 0.2711, 0.43], ["Sr", "2i", 0.0856, 0.7627, 0.1751], ["Sr", "2i", 0.2651, 0.2544, 0.0215], ["Sr", "2i", 0.4566, 0.23, 0.6092], ["Hf", "2i", 0.349, 0.7152, 0.7581], ["N", "2i", 0.1425, 0.5173, 0.8051], ["N", "2i", 0.2052, 0.969, 0.6146], ["N", "2i", 0.324, 0.4815, 0.3658], ["N", "2i", 0.3346, 0.8781, 0.9298]], "relaxed_in": "r²SCAN", "starting_structure": "a guess, made by putting other elements into a known structure and scaling its cell"}, "ground_state": {"method": "r²SCAN", "program": "dft", "energy_above_hull_meV_per_atom": 0, "band_gap_eV": 1.25, "band_gap_with_spin_orbit_eV": 1.25, "magnetic_order": "none"}, "notes_on_the_results": {"notes": ["With 2% less and more volume (steps of 0.02 in ln V), and the shape and atoms relaxed, the pressure changes by +1.57 and −1.44 GPa, which is a bulk modulus of 75.1 GPa. Each 1% of volume changes a by 0.26%, b by 0.29% and c by 0.42%, and the angles too.", "The r²SCAN gap changes by +43 meV when squeezed and by −46 meV when stretched, so dE/d ln V is −2.22 eV and dE/dP is 29.6 meV per GPa.", "The least direct gap changes by +61 meV when squeezed and by −60 meV when stretched, so its dE/d ln V is −3.03 eV and its dE/dP is 40.4 meV per GPa."]}, "run_times": {"this_property": ["r²SCAN relaxation in a fixed cell, 11 runs (18 atoms, 120 k-points): from 30 s (3 steps) to 46 s (5 steps) on 16 vCPUs (AMD EPYC), summing to 7.2 min.", "r²SCAN single point with band energies, 3 runs (18 atoms, 32 k-points): from 16 s (bands at 82 k-points) to 18 s (bands at 76 k-points) on 16 vCPUs (AMD EPYC), summing to 51 s.", "Together these used 2.1 vCPU-hours."]}}